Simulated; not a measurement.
{"material": "Os on AlAs(110)", "family": "semiconductors under one contact", "design": {"semiconductor": "AlAs", "face": "(110)", "contact": "Os"}, "name": "Os on AlAs(110)", "semiconductor": "AlAs", "semiconductor_face": "(110)", "contact": "Os", "contact_structure": "hcp", "contact_space_group": "P6_3/mmc", "spin": "none, so any magnetic order is left out", "terminating_element": null, "segregated_element": null, "method": "Periodic cells of alternating semiconductor and contact, each with two interfaces and its own orientation of the contact, which takes the strain. The learned potential PET-MAD chose each cell's endings and arrangement. Our DFT code then relaxed all but the semiconductor's middle in r²SCAN (PAW, 480 eV). A barrier joins r²SCAN's Fermi level to the bulk's HSE06 band edges through the electrostatic potential in that middle, with spin–orbit coupling in the valence edge. It and the interface energy are means of the cell's two interfaces. The interface energy is against the bulk semiconductor and the strained contact, whose strain energy is the learned potential's, at the chemical potentials given, which are in the middle of any range that is left free, and against the pure element for any added atoms. That with no reservoir has each cell at the potentials that favour it least, of those that the two crystals allow. A relaxation has settled once its forces are under 0.12 eV/Å and the next step promises under 0.03 eV, or once they are under 0.35 eV/Å and two steps have gained under 0.03 eV.", "check_against_measurements": {"summary": "The calculated electron barriers were compared with 84 published values, for cleanly laid metals and a few silicides on 16 semiconductors, and their difference between two semiconductors under one contact was 0.42 eV off (root mean square), or 0.38 eV without two partly finished cases. Diamond, SiC, GaN and ZnO were then set aside, as their barriers had been 0.6 to 1.2 eV off in separate checks of changing the contact, and on the other eleven it was 0.30 eV off, against 0.58 eV for predicting none, with barriers that were 0.16 eV too low on average, and nearly 0.4 eV on ZnS, ZnTe and CdTe. The difference between two contacts on one III–V crystal was worse than predicting none, and so was that between two nitrides or other such compounds on Si or Ge. On Ge, counting a later comparison, six of the seven contacts that were calculated under 0.35 eV measure 0.49 to 0.60. The ordered alloys, InAs, GaSb, AlSb, AlP, BP, BAs, BeTe, CdSe, the polar faces of CdS, compound contacts on any of these but Si and Ge, hole barriers, interface energies and the effect of changing the face are unchecked.", "properties": {"electron barrier": {"bar": "missed, with an error in a change of 0.42 eV, against a bar of 0.40 and 1.50 for predicting no change, once two partly finished cases are counted", "least_change_taken_as_resolved": "0.45 eV"}}, "failed": {"a barrier's change between two contacts on one III–V crystal": "an error in a change of 0.22 eV, against a bar of 0.40 and 0.17 for predicting no change", "a barrier's change between two nitrides or other such compounds on Si or Ge": "an error in a change of 0.36 eV, against a bar of 0.40 and 0.26 for predicting no change"}}, "notes": ["arsenic's chemical potential is against its layers as r²SCAN relaxed them, which lie much further apart than in grey arsenic", "every interface is clean and at 0 K; the search lets the outer 3 to 4 Å of each crystal mix, which for a reactive metal can take up most or all of the contact, as that may be only 11 Å thick", "the search is short and can miss the lowest arrangement, and the barriers have no image lowering or band bending", "the k-mesh is shifted to leave out the zone's centre, so states at a band's very edge aren't sampled; a negative barrier means that the Fermi level lies in the band, and its size is rough", "VASP supplied the band edges' small steps from the k-mesh to the true extrema, and the spin–orbit shift"], "electron_barrier_eV": 0.89, "hole_barrier_eV": 1.11, "hse06_band_gap_eV": 1.99, "interface_energy_J_per_m2": 2.0, "interface_energy_with_no_reservoir_J_per_m2": 2.1, "values_are": "means over the cells", "cells_without_a_result": 0, "barrier_standard_error_eV": 0.23, "barrier_standard_error_is": "from these cells' scatter", "chemical_potentials_against_the_elements_eV": {"Al": -0.63, "As": -0.63, "Os": 0.0}, "cells": [{"contact_face": "(0001)", "contact_strains_percent": [1.0, -5.2], "area_angstrom2": 68.4, "formula": "Al43As42Os82", "electron_barrier_eV": 1.38, "hole_barrier_eV": 0.61, "interface_energy_J_per_m2": 1.95, "rough_electron_barriers_at_the_semiconductors_upper_and_lower_faces_from_the_field_in_its_middle_eV": [1.25, 1.51], "k_mesh": [4, 4, 1], "largest_force_eV_per_angstrom": 0.014, "relaxation_settled": true, "thickest_mixed_layer_angstrom": 0.1, "contact_atoms": 82, "contact_atoms_over_3.6_angstrom_from_the_semiconductors": 50, "structure_from_the_learned_potential": {"lattice_angstrom": [[4.014, 5.676, 0.0], [-8.028, 5.676, 0.0], [1.377, -4.032, 45.002]], "species": ["Os", "Os", "Os", "Os", "Os", "Os", "Os", "Os", "Os", "Os", "Os", "Os", "Os", "Os", "Os", "Os", "Os", "Os", "Os", "Al", "Al", "Al", "As", "As", "As", "As", "As", "As", "Al", "Al", "Al", "Al", "Al", "Al", "As", "As", "As", "Al", "As", "Al", "As", "Al", "As", "Al", "As", "Al", "As", "Al", "As", "Al", "As", "Al", "As", "Al", "As", "Al", "As", "Al", "As", "Al", "As", "Al", "As", "Al", "As", "Al", "As", "Al", "As", "Al", "As", "Al", "As", "Al", "As", "Al", "As", "Al", "As", "As", "As", "As", "Al", "Al", "Al", "As", "Al", "Al", "Al", "As", "As", "Al", "Al", "As", "As", "Al", "As", "Al", "As", "As", "As", "Al", "Os", "Al", "Al", "Os", "Os", "Os", "Os", "Os", "Os", "Os", "Os", "Os", "Os", "Os", "Os", "Os", "Os", "Os", "Os", "Os", "Os", "Os", "Os", "Os", "Os", "Os", "Os", "Os", "Os", "Os", "Os", "Os", "Os", "Os", "Os", "Os", "Os", "Os", "Os", "Os", "Os", "Os", "Os", "Os", "Os", "Os", "Os", "Os", "Os", "Os", "Os", "Os", "Os", "Os", "Os", "Os", "Os", "Os", "Os", "Os", "Os", "Os", "Os", "Os", "Os"], "cartesian_positions_angstrom": [[0.994, 1.889, -15.949], [0.266, 7.057, -15.934], [-4.506, 6.537, -15.922], [-2.291, 8.042, -15.912], [-1.932, 5.496, -15.899], [-1.575, 2.875, -15.897], [2.79, 6.011, -15.853], [-6.697, 4.977, -15.872], [-4.867, 9.07, -15.828], [0.617, 4.468, -15.829], [-4.121, 3.948, -15.804], [-3.265, 9.16, -13.739], [-5.202, 5.302, -13.724], [-0.097, 2.943, -13.72], [-2.525, 4.087, -13.718], [-0.394, 5.774, -13.706], [-7.689, 6.213, -13.706], [-0.756, 8.202, -13.655], [2.134, 4.651, -13.574], [-2.972, 6.638, -13.527], [-5.565, 7.761, -12.945], [1.834, 7.229, -12.799], [-4.11, 4.11, -11.849], [0.364, 4.372, -11.831], [-4.125, 10.285, -11.827], [-2.028, 7.126, -10.227], [-5.927, 7.229, -10.204], [1.972, 7.181, -10.153], [-4.004, 5.735, -9.859], [-0.033, 5.792, -9.816], [-7.982, 5.932, -9.799], [-2.031, 8.418, -8.118], [-5.969, 8.51, -8.085], [-2.025, 2.844, -8.073], [-3.974, 9.945, -8.002], [-4.056, 4.202, -7.975], [0.015, 4.209, -7.973], [-4.014, 5.676, -6.021], [-2.007, 7.095, -6.021], [-8.028, 5.676, -6.021], [-6.021, 7.095, -6.021], [0.0, 5.676, -6.021], [-2.007, 1.419, -6.021], [-2.007, 8.514, -4.014], [-4.014, 4.257, -4.014], [-6.021, 8.514, -4.014], [-4.014, 9.934, -4.014], [-2.007, 2.838, -4.014], [0.0, 4.257, -4.014], [-4.014, 5.676, -2.007], [-2.007, 7.095, -2.007], [0.0, 0.0, -2.007], [-6.021, 7.095, -2.007], [0.0, 5.676, -2.007], [-2.007, 1.419, -2.007], [-2.007, 8.514, 0.0], [-4.014, 4.257, 0.0], [-6.021, 8.514, 0.0], [-4.014, 9.934, 0.0], [-2.007, 2.838, 0.0], [0.0, 4.257, 0.0], [-4.014, 5.676, 2.007], [-2.007, 7.095, 2.007], [-8.028, 5.676, 2.007], [-6.021, 7.095, 2.007], [0.0, 5.676, 2.007], [-2.007, 1.419, 2.007], [-2.007, 8.514, 4.014], [-4.014, 4.257, 4.014], [2.007, 2.838, 4.014], [-4.014, 9.934, 4.014], [-2.007, 2.838, 4.014], [0.0, 4.257, 4.014], [-4.014, 5.676, 6.021], [-2.007, 7.095, 6.021], [-8.028, 5.676, 6.021], [-6.021, 7.095, 6.021], [0.0, 5.676, 6.021], [-2.007, 1.419, 6.021], [-4.031, 4.242, 8.026], [-0.004, 4.246, 8.036], [-3.998, 9.98, 8.062], [-6.006, 8.553, 8.003], [-2.021, 8.513, 8.004], [-2.015, 2.822, 8.044], [-2.01, 6.955, 9.918], [-4.083, 5.657, 10.032], [-3.97, 11.461, 10.056], [0.006, 5.547, 10.136], [-5.982, 7.208, 10.055], [1.962, 7.084, 10.075], [-2.028, 8.493, 11.734], [2.0, 3.111, 11.971], [-4.095, 4.298, 12.074], [-3.874, 10.09, 12.09], [-1.977, 2.904, 12.046], [-0.039, 4.406, 12.316], [-5.943, 4.842, 13.727], [-5.593, 7.522, 14.057], [-2.119, 7.598, 14.093], [1.95, 7.088, 14.098], [-0.926, 3.971, 15.814], [-3.873, 7.634, 15.858], [-3.452, 5.089, 15.948], [-4.194, 10.205, 15.937], [-1.609, 9.203, 15.95], [-6.081, 6.039, 15.984], [1.256, 5.537, 15.976], [1.614, 3.082, 16.011], [-3.155, 2.525, 16.019], [-0.531, 1.415, 16.033], [-1.227, 6.495, 16.043], [-2.291, 7.795, 18.13], [0.288, 6.764, 18.161], [-7.018, 7.288, 18.165], [-1.562, 2.667, 18.164], [-4.836, 8.847, 18.174], [-4.476, 6.261, 18.175], [2.813, 5.738, 18.19], [-4.111, 3.695, 18.225], [-2.642, 10.372, 18.227], [-1.904, 5.216, 18.256], [0.624, 4.193, 18.265], [-3.114, 2.487, 20.378], [-3.486, 5.075, 20.376], [-6.032, 6.099, 20.366], [-0.564, 1.455, 20.37], [-1.294, 6.617, 20.367], [-3.846, 7.648, 20.36], [1.635, 2.998, 20.372], [-0.929, 4.027, 20.39], [-1.658, 9.184, 20.371], [-4.211, 10.227, 20.361], [1.264, 5.59, 20.383], [-4.108, 3.681, 22.563], [-4.472, 6.263, 22.564], [-7.024, 7.29, 22.556], [-1.552, 2.645, 22.567], [-2.284, 7.806, 22.559], [-4.833, 8.84, 22.563], [0.642, 4.195, 22.568], [-1.916, 5.23, 22.572], [-2.644, 10.388, 22.56], [2.83, 5.743, 22.565], [0.268, 6.776, 22.562], [-3.119, 2.487, 24.74], [-3.482, 5.07, 24.748], [-6.032, 6.1, 24.754], [-0.558, 1.454, 24.745], [-1.292, 6.616, 24.758], [-3.846, 7.645, 24.745], [1.626, 3.003, 24.747], [-0.926, 4.036, 24.75], [-1.661, 9.195, 24.748], [-4.208, 10.227, 24.743], [1.263, 5.587, 24.752], [-4.102, 3.688, 26.922], [-4.467, 6.258, 26.955], [-7.022, 7.291, 26.946], [-1.553, 2.642, 26.929], [-2.293, 7.803, 26.945], [-4.832, 8.833, 26.925], [0.643, 4.208, 26.935], [-1.925, 5.225, 26.944], [-2.65, 10.397, 26.943], [2.824, 5.741, 26.93], [0.277, 6.778, 26.952]]}, "structure_relaxed_in_r2scan": {"lattice_angstrom": [[4.014, 5.676, 0.0], [-8.028, 5.676, 0.0], [1.388, -4.062, 45.034]], "species": ["Os", "Os", "Os", "Os", "Os", "Os", "Os", "Os", "Os", "Os", "Os", "Os", "Os", "Os", "Os", "Os", "Os", "Os", "Os", "Al", "Al", "Al", "As", "As", "As", "As", "As", "As", "Al", "Al", "Al", "Al", "Al", "Al", "As", "As", "As", "Al", "As", "Al", "As", "Al", "As", "Al", "As", "Al", "As", "Al", "As", "Al", "As", "Al", "As", "Al", "As", "Al", "As", "Al", "As", "Al", "As", "Al", "As", "Al", "As", "Al", "As", "Al", "As", "Al", "As", "Al", "As", "Al", "As", "Al", "As", "Al", "As", "As", "As", "As", "Al", "Al", "Al", "As", "Al", "Al", "Al", "As", "As", "Al", "Al", "As", "As", "Al", "As", "Al", "As", "As", "As", "Al", "Os", "Al", "Al", "Os", "Os", "Os", "Os", "Os", "Os", "Os", "Os", "Os", "Os", "Os", "Os", "Os", "Os", "Os", "Os", "Os", "Os", "Os", "Os", "Os", "Os", "Os", "Os", "Os", "Os", "Os", "Os", "Os", "Os", "Os", "Os", "Os", "Os", "Os", "Os", "Os", "Os", "Os", "Os", "Os", "Os", "Os", "Os", "Os", "Os", "Os", "Os", "Os", "Os", "Os", "Os", "Os", "Os", "Os", "Os", "Os", "Os", "Os", "Os", "Os", "Os"], "cartesian_positions_angstrom": [[1.003, 1.906, -15.968], [0.257, 7.072, -15.974], [-4.51, 6.553, -15.981], [-2.293, 8.066, -15.947], [-1.925, 5.509, -15.943], [-1.585, 2.899, -15.946], [2.773, 6.03, -15.931], [-6.703, 5.004, -15.909], [-4.866, 9.086, -15.915], [0.608, 4.493, -15.852], [-4.114, 3.962, -15.833], [-3.306, 9.188, -13.814], [-5.176, 5.262, -13.77], [-0.073, 2.97, -13.782], [-2.543, 4.123, -13.765], [-0.393, 5.753, -13.752], [-7.718, 6.187, -13.778], [-0.736, 8.219, -13.731], [2.157, 4.673, -13.632], [-2.957, 6.667, -13.558], [-5.61, 7.72, -12.917], [1.822, 7.273, -12.83], [-4.13, 4.088, -11.854], [0.367, 4.377, -11.864], [-4.099, 10.3, -11.856], [-2.03, 7.118, -10.199], [-5.919, 7.219, -10.201], [1.967, 7.18, -10.165], [-3.995, 5.735, -9.839], [-0.032, 5.803, -9.796], [-7.99, 5.943, -9.791], [-2.037, 8.418, -8.106], [-5.972, 8.513, -8.08], [-2.033, 2.839, -8.071], [-3.977, 9.948, -8.007], [-4.061, 4.195, -7.97], [0.01, 4.202, -7.976], [-4.014, 5.676, -6.021], [-2.007, 7.095, -6.021], [-8.028, 5.676, -6.021], [-6.021, 7.095, -6.021], [0.0, 5.676, -6.021], [-2.007, 1.419, -6.021], [-2.007, 8.514, -4.014], [-4.014, 4.257, -4.014], [-6.021, 8.514, -4.014], [-4.014, 9.934, -4.014], [-2.007, 2.838, -4.014], [0.0, 4.257, -4.014], [-4.014, 5.676, -2.007], [-2.007, 7.095, -2.007], [0.0, 0.0, -2.007], [-6.021, 7.095, -2.007], [0.0, 5.676, -2.007], [-2.007, 1.419, -2.007], [-2.007, 8.514, 0.0], [-4.014, 4.257, 0.0], [-6.021, 8.514, 0.0], [-4.014, 9.934, 0.0], [-2.007, 2.838, 0.0], [0.0, 4.257, 0.0], [-4.014, 5.676, 2.007], [-2.007, 7.095, 2.007], [-8.028, 5.676, 2.007], [-6.021, 7.095, 2.007], [0.0, 5.676, 2.007], [-2.007, 1.419, 2.007], [-2.007, 8.514, 4.014], [-4.014, 4.257, 4.014], [2.007, 2.838, 4.014], [-4.014, 9.934, 4.014], [-2.007, 2.838, 4.014], [0.0, 4.257, 4.014], [-4.014, 5.676, 6.021], [-2.007, 7.095, 6.021], [-8.028, 5.676, 6.021], [-6.021, 7.095, 6.021], [0.0, 5.676, 6.021], [-2.007, 1.419, 6.021], [-4.037, 4.241, 8.023], [-0.013, 4.246, 8.025], [-4.007, 9.988, 8.068], [-6.014, 8.553, 8.003], [-2.032, 8.515, 8.001], [-2.022, 2.816, 8.047], [-2.023, 6.947, 9.903], [-4.1, 5.661, 10.022], [-3.977, 11.461, 10.072], [-0.006, 5.542, 10.121], [-5.994, 7.216, 10.06], [1.948, 7.079, 10.076], [-2.058, 8.506, 11.697], [1.992, 3.131, 11.958], [-4.113, 4.29, 12.059], [-3.872, 10.099, 12.122], [-2.004, 2.903, 12.037], [-0.065, 4.393, 12.284], [-5.891, 4.834, 13.757], [-5.561, 7.548, 14.079], [-2.091, 7.593, 14.092], [1.943, 7.04, 14.087], [-0.871, 3.995, 15.845], [-3.855, 7.643, 15.906], [-3.449, 5.066, 15.976], [-4.178, 10.221, 15.977], [-1.607, 9.184, 15.981], [-6.048, 6.064, 16.04], [1.301, 5.56, 16.036], [1.66, 3.059, 16.061], [-3.109, 2.503, 16.052], [-0.573, 1.439, 16.081], [-1.242, 6.518, 16.073], [-2.273, 7.797, 18.147], [0.306, 6.758, 18.175], [-7.004, 7.291, 18.167], [-1.551, 2.671, 18.218], [-4.807, 8.844, 18.204], [-4.451, 6.259, 18.212], [2.835, 5.739, 18.233], [-4.085, 3.682, 18.243], [-2.607, 10.361, 18.222], [-1.887, 5.216, 18.286], [0.655, 4.187, 18.273], [-3.099, 2.472, 20.376], [-3.472, 5.062, 20.378], [-6.021, 6.094, 20.364], [-0.543, 1.45, 20.389], [-1.281, 6.614, 20.379], [-3.828, 7.637, 20.394], [1.65, 2.99, 20.379], [-0.91, 4.023, 20.393], [-1.644, 9.177, 20.379], [-4.185, 10.222, 20.359], [1.284, 5.574, 20.388], [-4.09, 3.674, 22.568], [-4.458, 6.257, 22.576], [-7.005, 7.287, 22.548], [-1.535, 2.644, 22.574], [-2.264, 7.804, 22.544], [-4.817, 8.832, 22.58], [0.662, 4.192, 22.559], [-1.89, 5.227, 22.577], [-2.614, 10.388, 22.554], [2.854, 5.745, 22.578], [0.288, 6.768, 22.567], [-3.107, 2.475, 24.742], [-3.465, 5.059, 24.749], [-6.019, 6.091, 24.779], [-0.537, 1.445, 24.757], [-1.273, 6.613, 24.773], [-3.832, 7.636, 24.749], [1.639, 2.993, 24.756], [-0.904, 4.03, 24.753], [-1.645, 9.184, 24.772], [-4.185, 10.219, 24.734], [1.278, 5.579, 24.775], [-4.088, 3.68, 26.931], [-4.449, 6.252, 26.948], [-7.0, 7.286, 26.952], [-1.534, 2.642, 26.942], [-2.274, 7.806, 26.96], [-4.82, 8.834, 26.933], [0.659, 4.199, 26.942], [-1.902, 5.224, 26.952], [-2.631, 10.388, 26.956], [2.851, 5.74, 26.916], [0.299, 6.764, 26.96]]}}, {"contact_face": "(0001)", "contact_strains_percent": [1.0, -5.2], "area_angstrom2": 68.4, "formula": "Al41As39Os83", "electron_barrier_eV": 0.89, "hole_barrier_eV": 1.1, "interface_energy_J_per_m2": 1.91, "rough_electron_barriers_at_the_semiconductors_upper_and_lower_faces_from_the_field_in_its_middle_eV": [1.2, 0.58], "k_mesh": [4, 4, 1], "largest_force_eV_per_angstrom": 0.061, "relaxation_settled": true, "thickest_mixed_layer_angstrom": 0.1, "contact_atoms": 83, "contact_atoms_over_3.6_angstrom_from_the_semiconductors": 51, "structure_from_the_learned_potential": {"lattice_angstrom": [[4.014, 5.676, 0.0], [-8.028, 5.676, 0.0], [0.216, 3.92, 43.483]], "species": ["Os", "Os", "Os", "Os", "Os", "Os", "Os", "Os", "Os", "Os", "Os", "Os", "Os", "Os", "Os", "Os", "Os", "Al", "Os", "Os", "Al", "Os", "As", "Al", "As", "As", "Al", "As", "As", "As", "Al", "Al", "Al", "Al", "Al", "Al", "As", "As", "As", "Al", "As", "Al", "As", "Al", "As", "Al", "As", "Al", "As", "Al", "As", "Al", "As", "Al", "As", "Al", "As", "Al", "As", "Al", "As", "Al", "As", "Al", "As", "Al", "As", "Al", "As", "Al", "As", "Al", "As", "Al", "As", "Al", "As", "Al", "As", "Al", "As", "As", "As", "As", "Al", "Al", "Al", "Al", "Al", "Al", "As", "As", "As", "Al", "As", "As", "As", "Al", "Os", "Al", "Al", "Os", "Os", "Os", "Os", "Os", "Os", "Os", "Os", "Os", "Os", "Os", "Os", "Os", "Os", "Os", "Os", "Os", "Os", "Os", "Os", "Os", "Os", "Os", "Os", "Os", "Os", "Os", "Os", "Os", "Os", "Os", "Os", "Os", "Os", "Os", "Os", "Os", "Os", "Os", "Os", "Os", "Os", "Os", "Os", "Os", "Os", "Os", "Os", "Os", "Os", "Os", "Os", "Os", "Os", "Os", "Os", "Os", "Os", "Os", "Os", "Os", "Os"], "cartesian_positions_angstrom": [[-6.509, 6.112, -16.461], [-0.307, 2.469, -16.409], [-3.238, 9.194, -16.392], [-1.412, 7.105, -16.386], [-4.725, 4.031, -16.381], [2.97, 5.553, -16.367], [-5.806, 8.676, -16.343], [1.135, 7.63, -16.352], [-2.16, 4.542, -16.334], [0.411, 5.045, -16.317], [-3.971, 6.619, -16.254], [-1.346, 1.384, -14.258], [-0.745, 3.939, -14.213], [-3.534, 10.768, -14.236], [-3.328, 3.458, -14.213], [0.054, 6.561, -14.175], [-2.516, 6.001, -14.145], [-1.812, 8.533, -14.152], [-5.125, 5.487, -14.145], [-4.301, 8.17, -14.12], [1.193, 1.978, -14.086], [1.868, 4.558, -14.027], [0.2, 4.989, -12.255], [-1.931, 2.69, -12.196], [-4.511, 9.964, -12.186], [-3.759, 4.756, -12.119], [-3.982, 7.324, -11.879], [-5.948, 7.055, -10.16], [-2.134, 7.217, -10.078], [2.06, 7.21, -10.042], [-3.998, 11.348, -10.122], [-0.049, 5.888, -10.001], [-3.998, 5.614, -9.736], [-6.008, 8.468, -8.1], [-2.098, 8.505, -8.012], [-1.933, 2.862, -7.983], [0.038, 4.306, -8.094], [-4.05, 9.968, -8.076], [-4.02, 4.109, -7.908], [-4.014, 5.676, -6.021], [-2.007, 7.095, -6.021], [-8.028, 5.676, -6.021], [-6.021, 7.095, -6.021], [0.0, 5.676, -6.021], [-2.007, 1.419, -6.021], [-2.007, 8.514, -4.014], [-4.014, 4.257, -4.014], [-6.021, 8.514, -4.014], [-4.014, 9.934, -4.014], [-2.007, 2.838, -4.014], [0.0, 4.257, -4.014], [-4.014, 5.676, -2.007], [-2.007, 7.095, -2.007], [0.0, 0.0, -2.007], [-6.021, 7.095, -2.007], [0.0, 5.676, -2.007], [-2.007, 1.419, -2.007], [-2.007, 8.514, 0.0], [-4.014, 4.257, 0.0], [-6.021, 8.514, 0.0], [-4.014, 9.934, 0.0], [-2.007, 2.838, 0.0], [0.0, 4.257, 0.0], [-4.014, 5.676, 2.007], [-2.007, 7.095, 2.007], [-8.028, 5.676, 2.007], [-6.021, 7.095, 2.007], [0.0, 5.676, 2.007], [-2.007, 1.419, 2.007], [-2.007, 8.514, 4.014], [-4.014, 4.257, 4.014], [2.007, 2.838, 4.014], [-4.014, 9.934, 4.014], [-2.007, 2.838, 4.014], [0.0, 4.257, 4.014], [-4.014, 5.676, 6.021], [-2.007, 7.095, 6.021], [-8.028, 5.676, 6.021], [-6.021, 7.095, 6.021], [0.0, 5.676, 6.021], [-2.007, 1.419, 6.021], [0.003, 4.13, 7.926], [-3.972, 4.347, 8.063], [-4.061, 9.905, 8.062], [-1.965, 8.592, 8.017], [-2.051, 2.822, 8.038], [-6.026, 8.381, 8.116], [-0.015, 5.679, 9.734], [-4.009, 5.996, 9.922], [-4.036, 11.31, 10.108], [-1.84, 7.298, 10.088], [1.945, 7.123, 10.082], [-6.114, 7.19, 10.263], [0.154, 7.715, 11.763], [0.068, 4.727, 12.049], [-4.642, 9.581, 12.063], [-3.785, 4.91, 12.1], [1.055, 1.855, 13.849], [1.725, 4.373, 13.864], [2.484, 6.901, 13.922], [-1.965, 8.437, 13.954], [-3.471, 3.316, 13.961], [-0.094, 6.384, 13.948], [-4.435, 7.967, 13.97], [-5.258, 5.386, 14.004], [-3.639, 10.679, 14.012], [-0.892, 3.764, 14.042], [-2.611, 5.882, 14.038], [-4.84, 9.477, 16.089], [-3.765, 4.825, 16.155], [0.623, 3.269, 16.152], [1.369, 5.855, 16.16], [-1.192, 5.337, 16.177], [-3.019, 7.409, 16.188], [-0.476, 7.913, 16.203], [-5.579, 6.903, 16.199], [-1.944, 2.742, 16.216], [-0.097, 0.697, 16.245], [-2.293, 9.99, 16.264], [-0.095, 6.388, 18.36], [-0.827, 3.808, 18.358], [2.45, 6.905, 18.37], [-1.925, 8.453, 18.376], [-2.656, 5.877, 18.361], [-3.39, 3.299, 18.374], [-3.762, 10.525, 18.364], [-4.48, 7.952, 18.374], [-5.202, 5.37, 18.371], [1.728, 4.326, 18.347], [0.997, 1.764, 18.364], [-1.203, 5.345, 20.549], [-1.933, 2.766, 20.555], [1.353, 5.857, 20.558], [-3.028, 7.408, 20.56], [-3.756, 4.829, 20.558], [-0.472, 7.923, 20.558], [-4.853, 9.476, 20.548], [-5.581, 6.895, 20.56], [-2.298, 9.993, 20.558], [0.622, 3.284, 20.554], [-0.106, 0.703, 20.56], [-0.105, 6.398, 22.737], [-0.835, 3.816, 22.74], [2.453, 6.915, 22.735], [-1.93, 8.462, 22.744], [-2.659, 5.88, 22.747], [-3.387, 3.297, 22.747], [-3.751, 10.527, 22.745], [-4.483, 7.944, 22.741], [-5.21, 5.361, 22.743], [1.724, 4.33, 22.739], [0.992, 1.75, 22.741], [-1.205, 5.342, 24.918], [-1.938, 2.762, 24.938], [1.355, 5.874, 24.914], [-3.032, 7.412, 24.938], [-3.755, 4.823, 24.934], [-0.48, 7.931, 24.937], [-4.84, 9.478, 24.924], [-5.584, 6.886, 24.941], [-2.308, 9.992, 24.932], [0.616, 3.279, 24.923], [-0.114, 0.699, 24.937]]}, "structure_relaxed_in_r2scan": {"lattice_angstrom": [[4.014, 5.676, 0.0], [-8.028, 5.676, 0.0], [0.26, 3.919, 43.461]], "species": ["Os", "Os", "Os", "Os", "Os", "Os", "Os", "Os", "Os", "Os", "Os", "Os", "Os", "Os", "Os", "Os", "Os", "Al", "Os", "Os", "Al", "Os", "As", "Al", "As", "As", "Al", "As", "As", "As", "Al", "Al", "Al", "Al", "Al", "Al", "As", "As", "As", "Al", "As", "Al", "As", "Al", "As", "Al", "As", "Al", "As", "Al", "As", "Al", "As", "Al", "As", "Al", "As", "Al", "As", "Al", "As", "Al", "As", "Al", "As", "Al", "As", "Al", "As", "Al", "As", "Al", "As", "Al", "As", "Al", "As", "Al", "As", "Al", "As", "As", "As", "As", "Al", "Al", "Al", "Al", "Al", "Al", "As", "As", "As", "Al", "As", "As", "As", "Al", "Os", "Al", "Al", "Os", "Os", "Os", "Os", "Os", "Os", "Os", "Os", "Os", "Os", "Os", "Os", "Os", "Os", "Os", "Os", "Os", "Os", "Os", "Os", "Os", "Os", "Os", "Os", "Os", "Os", "Os", "Os", "Os", "Os", "Os", "Os", "Os", "Os", "Os", "Os", "Os", "Os", "Os", "Os", "Os", "Os", "Os", "Os", "Os", "Os", "Os", "Os", "Os", "Os", "Os", "Os", "Os", "Os", "Os", "Os", "Os", "Os", "Os", "Os", "Os", "Os"], "cartesian_positions_angstrom": [[-6.54, 6.093, -16.438], [-0.353, 2.466, -16.402], [-3.278, 9.17, -16.403], [-1.449, 7.102, -16.377], [-4.765, 4.031, -16.386], [2.934, 5.57, -16.346], [-5.849, 8.668, -16.364], [1.108, 7.613, -16.34], [-2.191, 4.544, -16.33], [0.377, 5.046, -16.333], [-4.011, 6.608, -16.244], [-1.422, 1.384, -14.249], [-0.783, 3.966, -14.225], [-3.593, 10.733, -14.277], [-3.356, 3.468, -14.236], [0.042, 6.536, -14.165], [-2.565, 6.008, -14.14], [-1.833, 8.526, -14.14], [-5.17, 5.49, -14.164], [-4.36, 8.176, -14.163], [1.116, 1.966, -14.102], [1.841, 4.569, -14.014], [0.156, 4.991, -12.243], [-1.926, 2.652, -12.206], [-4.515, 9.918, -12.191], [-3.832, 4.731, -12.139], [-3.802, 7.268, -11.966], [-5.923, 7.078, -10.19], [-2.11, 7.196, -10.048], [2.086, 7.196, -10.031], [-3.955, 11.356, -10.122], [-0.021, 5.882, -9.976], [-4.007, 5.643, -9.717], [-5.988, 8.454, -8.114], [-2.09, 8.516, -8.009], [-1.919, 2.862, -7.99], [0.06, 4.299, -8.074], [-4.042, 9.974, -8.071], [-4.008, 4.113, -7.904], [-4.014, 5.676, -6.021], [-2.007, 7.095, -6.021], [-8.028, 5.676, -6.021], [-6.021, 7.095, -6.021], [0.0, 5.676, -6.021], [-2.007, 1.419, -6.021], [-2.007, 8.514, -4.014], [-4.014, 4.257, -4.014], [-6.021, 8.514, -4.014], [-4.014, 9.934, -4.014], [-2.007, 2.838, -4.014], [0.0, 4.257, -4.014], [-4.014, 5.676, -2.007], [-2.007, 7.095, -2.007], [0.0, 0.0, -2.007], [-6.021, 7.095, -2.007], [0.0, 5.676, -2.007], [-2.007, 1.419, -2.007], [-2.007, 8.514, 0.0], [-4.014, 4.257, 0.0], [-6.021, 8.514, 0.0], [-4.014, 9.934, 0.0], [-2.007, 2.838, 0.0], [0.0, 4.257, 0.0], [-4.014, 5.676, 2.007], [-2.007, 7.095, 2.007], [-8.028, 5.676, 2.007], [-6.021, 7.095, 2.007], [0.0, 5.676, 2.007], [-2.007, 1.419, 2.007], [-2.007, 8.514, 4.014], [-4.014, 4.257, 4.014], [2.007, 2.838, 4.014], [-4.014, 9.934, 4.014], [-2.007, 2.838, 4.014], [0.0, 4.257, 4.014], [-4.014, 5.676, 6.021], [-2.007, 7.095, 6.021], [-8.028, 5.676, 6.021], [-6.021, 7.095, 6.021], [0.0, 5.676, 6.021], [-2.007, 1.419, 6.021], [0.006, 4.121, 7.91], [-3.972, 4.347, 8.057], [-4.054, 9.901, 8.05], [-1.958, 8.589, 8.024], [-2.054, 2.82, 8.046], [-6.02, 8.38, 8.115], [0.004, 5.69, 9.701], [-4.017, 5.994, 9.909], [-4.04, 11.311, 10.088], [-1.838, 7.275, 10.08], [1.948, 7.127, 10.093], [-6.128, 7.174, 10.235], [0.149, 7.714, 11.781], [0.064, 4.757, 12.063], [-4.627, 9.622, 12.071], [-3.805, 4.913, 12.112], [1.055, 1.851, 13.871], [1.732, 4.403, 13.935], [2.494, 6.922, 13.964], [-1.981, 8.434, 13.971], [-3.466, 3.3, 13.985], [-0.074, 6.377, 14.003], [-4.454, 7.987, 13.98], [-5.25, 5.387, 14.048], [-3.641, 10.666, 14.043], [-0.869, 3.798, 14.071], [-2.649, 5.852, 14.064], [-4.837, 9.492, 16.093], [-3.768, 4.821, 16.162], [0.62, 3.267, 16.179], [1.369, 5.864, 16.201], [-1.198, 5.353, 16.178], [-3.023, 7.419, 16.204], [-0.467, 7.908, 16.207], [-5.577, 6.914, 16.217], [-1.932, 2.742, 16.221], [-0.09, 0.683, 16.277], [-2.308, 10.01, 16.281], [-0.1, 6.388, 18.372], [-0.832, 3.812, 18.355], [2.443, 6.911, 18.367], [-1.923, 8.448, 18.361], [-2.657, 5.872, 18.355], [-3.39, 3.292, 18.369], [-3.762, 10.527, 18.393], [-4.479, 7.946, 18.386], [-5.201, 5.372, 18.377], [1.731, 4.323, 18.356], [0.996, 1.764, 18.372], [-1.198, 5.348, 20.54], [-1.93, 2.773, 20.554], [1.359, 5.856, 20.58], [-3.022, 7.407, 20.56], [-3.745, 4.826, 20.548], [-0.47, 7.926, 20.546], [-4.85, 9.473, 20.525], [-5.576, 6.896, 20.578], [-2.292, 9.992, 20.543], [0.621, 3.291, 20.541], [-0.103, 0.702, 20.56], [-0.103, 6.395, 22.743], [-0.833, 3.815, 22.755], [2.458, 6.912, 22.719], [-1.926, 8.462, 22.725], [-2.66, 5.876, 22.754], [-3.388, 3.299, 22.754], [-3.749, 10.524, 22.764], [-4.476, 7.94, 22.746], [-5.21, 5.355, 22.747], [1.727, 4.321, 22.755], [0.997, 1.746, 22.729], [-1.204, 5.344, 24.907], [-1.924, 2.765, 24.944], [1.361, 5.863, 24.931], [-3.016, 7.406, 24.943], [-3.748, 4.821, 24.941], [-0.472, 7.93, 24.928], [-4.831, 9.476, 24.916], [-5.575, 6.885, 24.95], [-2.301, 9.983, 24.949], [0.627, 3.28, 24.91], [-0.107, 0.693, 24.922]]}}, {"contact_face": "(10-10)", "contact_strains_percent": [2.0, -5.5], "area_angstrom2": 91.1, "formula": "Al53As52Os92", "electron_barrier_eV": 1.0, "hole_barrier_eV": 0.99, "interface_energy_J_per_m2": 2.14, "k_mesh": [4, 2, 1], "largest_force_eV_per_angstrom": 0.055, "relaxation_settled": true, "thickest_mixed_layer_angstrom": 0.2, "contact_atoms": 92, "contact_atoms_over_3.6_angstrom_from_the_semiconductors": 57, "structure_from_the_learned_potential": {"lattice_angstrom": [[4.014, 5.676, 0.0], [-12.041, 5.676, 0.0], [-4.696, 2.969, 40.337]], "species": ["Os", "Os", "Os", "Os", "Os", "Os", "Os", "Os", "Os", "Os", "Os", "Os", "Os", "Os", "Os", "Os", "Os", "Os", "Os", "Os", "Os", "Os", "Os", "Os", "Al", "Os", "Os", "Os", "Os", "Os", "Al", "Os", "Al", "Al", "As", "As", "Al", "As", "As", "As", "As", "Al", "As", "As", "Al", "Al", "Al", "Al", "Al", "Al", "As", "Al", "As", "As", "As", "Al", "As", "Al", "As", "Al", "As", "Al", "As", "Al", "As", "Al", "As", "Al", "As", "Al", "As", "Al", "As", "Al", "As", "Al", "As", "Al", "As", "Al", "As", "Al", "As", "Al", "As", "Al", "As", "Al", "As", "Al", "As", "Al", "As", "Al", "As", "Al", "As", "Al", "As", "Al", "As", "Al", "As", "Al", "As", "Al", "As", "Al", "As", "Al", "As", "As", "As", "As", "Al", "As", "Al", "Al", "Al", "Al", "Al", "As", "Al", "As", "Al", "As", "As", "As", "As", "Al", "Al", "As", "As", "Al", "Al", "Os", "Os", "Os", "Os", "Os", "Os", "Os", "Os", "Os", "Os", "Os", "Os", "Os", "Os", "Os", "Os", "Os", "Os", "Os", "Os", "Os", "Os", "Os", "Os", "Os", "Os", "Os", "Os", "Os", "Os", "Os", "Os", "Os", "Os", "Os", "Os", "Os", "Os", "Os", "Os", "Os", "Os", "Os", "Os", "Os", "Os", "Os", "Os", "Os", "Os", "Os", "Os", "Os", "Os", "Os", "Os", "Os", "Os", "Os", "Os", "Os", "Os"], "cartesian_positions_angstrom": [[-0.263, 3.07, -17.088], [-3.782, 6.608, -17.094], [-6.283, 5.895, -17.088], [-7.297, 10.158, -17.084], [-8.79, 5.206, -17.084], [-1.274, 7.344, -17.073], [2.242, 3.788, -17.074], [-2.767, 2.348, -17.059], [-5.54, 8.382, -16.34], [-10.551, 6.973, -16.33], [-2.019, 4.84, -16.305], [-8.034, 7.681, -16.31], [0.483, 5.556, -16.249], [-4.532, 4.123, -16.246], [2.995, 6.248, -16.23], [-3.033, 9.118, -16.234], [-6.028, 10.487, -14.817], [1.021, 3.459, -14.745], [-2.573, 6.974, -14.732], [-5.075, 6.242, -14.726], [-1.487, 2.72, -14.71], [-0.012, 7.681, -14.693], [-7.56, 5.604, -14.621], [-8.484, 9.739, -14.59], [-9.29, 7.3, -13.997], [-4.359, 8.677, -13.969], [-3.27, 4.513, -13.925], [0.321, 0.966, -13.9], [-0.814, 5.271, -13.904], [1.768, 5.898, -13.77], [-6.766, 8.001, -13.799], [-5.815, 3.769, -13.766], [-1.588, 7.329, -12.382], [-2.421, 2.342, -12.341], [-7.683, 4.626, -12.34], [-8.43, 10.662, -12.3], [0.92, 2.302, -11.973], [0.461, 4.671, -11.934], [-4.272, 3.96, -11.772], [-5.997, 7.281, -10.327], [-10.007, 7.044, -10.017], [-7.872, 5.765, -10.074], [-2.063, 6.941, -10.011], [-1.922, 1.599, -9.972], [-4.194, 5.682, -9.962], [-8.056, 11.374, -9.903], [0.095, 5.814, -9.814], [-5.995, 8.422, -8.141], [-2.052, 8.502, -8.056], [-10.017, 8.482, -8.015], [-8.045, 4.27, -8.1], [-2.006, 2.934, -7.956], [-8.01, 9.866, -8.014], [-4.069, 4.243, -7.99], [0.056, 4.245, -7.973], [-8.028, 5.676, -6.021], [-6.021, 7.095, -6.021], [-4.014, 5.676, -6.021], [-2.007, 7.095, -6.021], [-12.041, 5.676, -6.021], [-10.034, 7.095, -6.021], [0.0, 5.676, -6.021], [-2.007, 1.419, -6.021], [-6.021, 8.514, -4.014], [-8.028, 4.257, -4.014], [-6.021, 2.838, -4.014], [-4.014, 4.257, -4.014], [-10.034, 8.514, -4.014], [-8.028, 9.934, -4.014], [-2.007, 2.838, -4.014], [0.0, 4.257, -4.014], [-8.028, 5.676, -2.007], [-6.021, 7.095, -2.007], [-4.014, 5.676, -2.007], [-2.007, 7.095, -2.007], [0.0, 0.0, -2.007], [-10.034, 7.095, -2.007], [0.0, 5.676, -2.007], [-2.007, 1.419, -2.007], [-6.021, 8.514, 0.0], [-8.028, 4.257, 0.0], [-6.021, 2.838, 0.0], [-4.014, 4.257, 0.0], [-10.034, 8.514, 0.0], [-8.028, 9.934, 0.0], [-2.007, 2.838, 0.0], [0.0, 4.257, 0.0], [-8.028, 5.676, 2.007], [-6.021, 7.095, 2.007], [-4.014, 5.676, 2.007], [-2.007, 7.095, 2.007], [-12.041, 5.676, 2.007], [-10.034, 7.095, 2.007], [0.0, 5.676, 2.007], [-2.007, 1.419, 2.007], [-6.021, 8.514, 4.014], [-8.028, 4.257, 4.014], [-6.021, 2.838, 4.014], [-4.014, 4.257, 4.014], [2.007, 2.838, 4.014], [-8.028, 9.934, 4.014], [-2.007, 2.838, 4.014], [0.0, 4.257, 4.014], [-8.028, 5.676, 6.021], [-6.021, 7.095, 6.021], [-4.014, 5.676, 6.021], [-2.007, 7.095, 6.021], [-12.041, 5.676, 6.021], [-10.034, 7.095, 6.021], [0.0, 5.676, 6.021], [-2.007, 1.419, 6.021], [-7.997, 4.163, 7.944], [-7.999, 9.945, 8.018], [-4.068, 4.18, 8.041], [-10.04, 8.643, 7.937], [-0.001, 4.34, 8.081], [-6.006, 8.498, 8.017], [-1.998, 2.868, 8.034], [-2.03, 8.366, 8.157], [-0.098, 0.313, 9.731], [-8.034, 5.648, 9.834], [-9.96, 7.121, 9.829], [0.076, 5.944, 9.977], [-6.018, 7.007, 9.967], [-4.022, 5.518, 10.093], [-1.978, 1.748, 10.178], [-2.1, 7.026, 10.336], [-8.107, 4.16, 11.793], [-7.824, 10.845, 12.03], [-5.641, 7.93, 12.189], [-10.163, 7.233, 12.218], [-4.351, 3.992, 12.292], [0.47, 5.237, 12.362], [-2.445, 6.894, 13.17], [-1.466, 2.422, 13.433], [-5.933, 10.281, 13.524], [0.044, 7.476, 13.668], [-4.87, 6.051, 13.708], [-7.438, 5.434, 13.735], [0.976, 3.246, 13.737], [-8.505, 9.415, 13.751], [0.225, 0.682, 14.382], [-3.082, 4.263, 14.462], [-0.86, 5.036, 14.462], [-5.721, 3.564, 14.49], [-4.11, 8.527, 14.496], [1.806, 5.685, 14.505], [-6.696, 7.796, 14.506], [-9.236, 7.079, 14.527], [-7.221, 9.953, 16.012], [-8.716, 4.967, 16.036], [-0.217, 2.844, 16.041], [-2.705, 2.148, 16.054], [-1.2, 7.101, 16.055], [-3.684, 6.383, 16.065], [2.306, 3.557, 16.069], [-6.203, 5.682, 16.07], [-5.455, 8.181, 16.85], [3.067, 6.053, 16.852], [-10.49, 6.734, 16.849], [0.557, 5.325, 16.848], [-4.458, 3.918, 16.853], [-2.948, 8.866, 16.873], [-7.967, 7.462, 16.888], [-1.949, 4.617, 16.935], [-4.949, 6.051, 18.433], [-7.466, 5.33, 18.445], [-2.45, 6.759, 18.471], [1.047, 3.189, 18.423], [-5.963, 10.294, 18.443], [-1.454, 2.479, 18.466], [-8.473, 9.591, 18.441], [0.055, 7.459, 18.407], [-6.715, 7.814, 19.269], [-9.23, 7.103, 19.258], [-4.207, 8.529, 19.282], [-0.696, 4.972, 19.264], [0.307, 0.709, 19.274], [-3.208, 4.266, 19.28], [1.806, 5.68, 19.26], [-5.707, 3.562, 19.263], [-6.213, 5.686, 20.844], [-8.724, 4.978, 20.847], [-3.705, 6.399, 20.859], [-0.193, 2.84, 20.834], [-7.22, 9.939, 20.85], [-2.707, 2.134, 20.851], [2.311, 3.548, 20.838], [-1.197, 7.111, 20.831], [-7.976, 7.45, 21.668], [-10.485, 6.744, 21.67], [-5.461, 8.175, 21.676], [-1.943, 4.625, 21.664], [3.064, 6.035, 21.671], [-4.463, 3.91, 21.68], [0.551, 5.323, 21.658], [-2.952, 8.882, 21.672]]}, "structure_relaxed_in_r2scan": {"lattice_angstrom": [[4.014, 5.676, 0.0], [-12.041, 5.676, 0.0], [-4.697, 2.972, 40.348]], "species": ["Os", "Os", "Os", "Os", "Os", "Os", "Os", "Os", "Os", "Os", "Os", "Os", "Os", "Os", "Os", "Os", "Os", "Os", "Os", "Os", "Os", "Os", "Os", "Os", "Al", "Os", "Os", "Os", "Os", "Os", "Al", "Os", "Al", "Al", "As", "As", "Al", "As", "As", "As", "As", "Al", "As", "As", "Al", "Al", "Al", "Al", "Al", "Al", "As", "Al", "As", "As", "As", "Al", "As", "Al", "As", "Al", "As", "Al", "As", "Al", "As", "Al", "As", "Al", "As", "Al", "As", "Al", "As", "Al", "As", "Al", "As", "Al", "As", "Al", "As", "Al", "As", "Al", "As", "Al", "As", "Al", "As", "Al", "As", "Al", "As", "Al", "As", "Al", "As", "Al", "As", "Al", "As", "Al", "As", "Al", "As", "Al", "As", "Al", "As", "Al", "As", "As", "As", "As", "Al", "As", "Al", "Al", "Al", "Al", "Al", "As", "Al", "As", "Al", "As", "As", "As", "As", "Al", "Al", "As", "As", "Al", "Al", "Os", "Os", "Os", "Os", "Os", "Os", "Os", "Os", "Os", "Os", "Os", "Os", "Os", "Os", "Os", "Os", "Os", "Os", "Os", "Os", "Os", "Os", "Os", "Os", "Os", "Os", "Os", "Os", "Os", "Os", "Os", "Os", "Os", "Os", "Os", "Os", "Os", "Os", "Os", "Os", "Os", "Os", "Os", "Os", "Os", "Os", "Os", "Os", "Os", "Os", "Os", "Os", "Os", "Os", "Os", "Os", "Os", "Os", "Os", "Os", "Os", "Os"], "cartesian_positions_angstrom": [[-0.268, 3.032, -17.077], [-3.801, 6.6, -17.071], [-6.291, 5.877, -17.086], [-7.305, 10.141, -17.076], [-8.811, 5.179, -17.068], [-1.286, 7.342, -17.079], [2.22, 3.756, -17.069], [-2.786, 2.309, -17.062], [-5.561, 8.355, -16.323], [-10.562, 6.942, -16.312], [-2.025, 4.821, -16.278], [-8.048, 7.652, -16.335], [0.468, 5.534, -16.248], [-4.538, 4.091, -16.233], [2.979, 6.246, -16.238], [-3.043, 9.065, -16.24], [-6.052, 10.467, -14.818], [1.0, 3.447, -14.764], [-2.581, 6.967, -14.758], [-5.06, 6.204, -14.74], [-1.512, 2.696, -14.733], [-0.025, 7.652, -14.712], [-7.561, 5.553, -14.656], [-8.522, 9.733, -14.607], [-9.313, 7.257, -14.028], [-4.33, 8.651, -13.943], [-3.278, 4.435, -13.926], [0.264, 0.966, -13.892], [-0.821, 5.275, -13.898], [1.751, 5.853, -13.784], [-6.764, 7.994, -13.888], [-5.82, 3.767, -13.796], [-1.62, 7.286, -12.386], [-2.419, 2.284, -12.339], [-7.692, 4.676, -12.354], [-8.43, 10.63, -12.309], [0.968, 2.337, -12.017], [0.405, 4.684, -11.907], [-4.291, 3.902, -11.756], [-5.994, 7.306, -10.301], [-10.007, 7.053, -10.032], [-7.864, 5.795, -10.048], [-2.08, 6.958, -10.0], [-1.917, 1.585, -9.97], [-4.199, 5.692, -9.981], [-8.044, 11.375, -9.89], [0.082, 5.839, -9.792], [-5.985, 8.431, -8.129], [-2.047, 8.508, -8.054], [-10.018, 8.482, -8.024], [-8.039, 4.279, -8.086], [-2.003, 2.934, -7.964], [-8.005, 9.865, -8.001], [-4.063, 4.25, -8.001], [0.055, 4.248, -7.967], [-8.028, 5.676, -6.021], [-6.021, 7.095, -6.021], [-4.014, 5.676, -6.021], [-2.007, 7.095, -6.021], [-12.041, 5.676, -6.021], [-10.034, 7.095, -6.021], [0.0, 5.676, -6.021], [-2.007, 1.419, -6.021], [-6.021, 8.514, -4.014], [-8.028, 4.257, -4.014], [-6.021, 2.838, -4.014], [-4.014, 4.257, -4.014], [-10.034, 8.514, -4.014], [-8.028, 9.934, -4.014], [-2.007, 2.838, -4.014], [0.0, 4.257, -4.014], [-8.028, 5.676, -2.007], [-6.021, 7.095, -2.007], [-4.014, 5.676, -2.007], [-2.007, 7.095, -2.007], [0.0, 0.0, -2.007], [-10.034, 7.095, -2.007], [0.0, 5.676, -2.007], [-2.007, 1.419, -2.007], [-6.021, 8.514, 0.0], [-8.028, 4.257, 0.0], [-6.021, 2.838, 0.0], [-4.014, 4.257, 0.0], [-10.034, 8.514, 0.0], [-8.028, 9.934, 0.0], [-2.007, 2.838, 0.0], [0.0, 4.257, 0.0], [-8.028, 5.676, 2.007], [-6.021, 7.095, 2.007], [-4.014, 5.676, 2.007], [-2.007, 7.095, 2.007], [-12.041, 5.676, 2.007], [-10.034, 7.095, 2.007], [0.0, 5.676, 2.007], [-2.007, 1.419, 2.007], [-6.021, 8.514, 4.014], [-8.028, 4.257, 4.014], [-6.021, 2.838, 4.014], [-4.014, 4.257, 4.014], [2.007, 2.838, 4.014], [-8.028, 9.934, 4.014], [-2.007, 2.838, 4.014], [0.0, 4.257, 4.014], [-8.028, 5.676, 6.021], [-6.021, 7.095, 6.021], [-4.014, 5.676, 6.021], [-2.007, 7.095, 6.021], [-12.041, 5.676, 6.021], [-10.034, 7.095, 6.021], [0.0, 5.676, 6.021], [-2.007, 1.419, 6.021], [-7.987, 4.154, 7.934], [-7.98, 9.989, 8.056], [-4.056, 4.181, 8.015], [-10.003, 8.651, 7.93], [0.017, 4.338, 8.077], [-6.01, 8.503, 8.02], [-1.985, 2.868, 8.044], [-2.017, 8.359, 8.149], [-0.076, 0.361, 9.8], [-8.032, 5.611, 9.846], [-9.926, 7.129, 9.812], [0.07, 5.969, 9.955], [-6.026, 6.993, 9.956], [-3.993, 5.571, 10.024], [-1.988, 1.769, 10.2], [-2.086, 7.08, 10.311], [-8.171, 4.113, 11.817], [-7.761, 11.016, 12.135], [-5.726, 7.855, 12.205], [-9.649, 7.83, 12.088], [-4.354, 4.009, 12.314], [0.401, 5.203, 12.369], [-2.468, 6.847, 13.364], [-1.461, 2.368, 13.397], [-5.97, 10.224, 13.623], [0.05, 7.45, 13.692], [-4.898, 6.015, 13.748], [-7.465, 5.422, 13.706], [0.947, 3.224, 13.752], [-8.512, 9.421, 13.71], [0.228, 0.648, 14.456], [-3.095, 4.238, 14.482], [-0.869, 4.981, 14.496], [-5.736, 3.556, 14.496], [-4.144, 8.516, 14.534], [1.787, 5.641, 14.516], [-6.716, 7.791, 14.549], [-9.278, 7.042, 14.52], [-7.242, 9.922, 16.058], [-8.736, 4.953, 16.034], [-0.242, 2.809, 16.078], [-2.716, 2.113, 16.058], [-1.223, 7.082, 16.067], [-3.695, 6.358, 16.094], [2.282, 3.525, 16.035], [-6.221, 5.658, 16.043], [-5.476, 8.156, 16.854], [3.045, 6.034, 16.866], [-10.498, 6.712, 16.859], [0.547, 5.313, 16.85], [-4.483, 3.884, 16.862], [-2.975, 8.817, 16.874], [-7.991, 7.433, 16.881], [-1.964, 4.583, 16.959], [-4.97, 6.02, 18.434], [-7.482, 5.304, 18.461], [-2.464, 6.731, 18.487], [1.029, 3.167, 18.429], [-5.977, 10.261, 18.45], [-1.47, 2.461, 18.493], [-8.495, 9.565, 18.456], [0.038, 7.428, 18.412], [-6.73, 7.785, 19.29], [-9.248, 7.079, 19.29], [-4.22, 8.508, 19.3], [-0.714, 4.948, 19.292], [0.289, 0.68, 19.291], [-3.224, 4.246, 19.294], [1.787, 5.649, 19.284], [-5.716, 3.538, 19.292], [-6.229, 5.66, 20.841], [-8.74, 4.947, 20.843], [-3.723, 6.375, 20.855], [-0.209, 2.81, 20.829], [-7.235, 9.918, 20.835], [-2.72, 2.106, 20.853], [2.298, 3.521, 20.847], [-1.214, 7.096, 20.836], [-7.988, 7.43, 21.684], [-10.497, 6.729, 21.664], [-5.481, 8.153, 21.688], [-1.957, 4.6, 21.683], [3.055, 6.013, 21.688], [-4.476, 3.885, 21.684], [0.54, 5.308, 21.67], [-2.967, 8.85, 21.686]]}}, {"contact_face": "(0001)", "contact_strains_percent": [-2.2, -4.2], "area_angstrom2": 91.1, "formula": "Al60As62Os105", "electron_barrier_eV": 0.28, "hole_barrier_eV": 1.71, "interface_energy_J_per_m2": 2.02, "k_mesh": [4, 2, 1], "largest_force_eV_per_angstrom": 0.075, "relaxation_settled": true, "thickest_mixed_layer_angstrom": 0.0, "contact_atoms": 105, "contact_atoms_over_3.6_angstrom_from_the_semiconductors": 75, "structure_from_the_learned_potential": {"lattice_angstrom": [[-8.028, 0.0, 0.0], [-4.014, -11.353, 0.0], [1.325, -1.146, 45.843]], "species": ["Os", "Os", "Os", "Os", "Os", "Os", "Os", "Os", "Os", "Os", "Os", "Os", "Os", "Os", "Os", "Os", "Os", "Os", "Os", "Os", "Os", "Os", "Os", "Os", "Os", "Os", "Os", "Os", "Os", "Os", "As", "As", "As", "As", "Al", "Al", "As", "Al", "Al", "Al", "Al", "Al", "As", "As", "Al", "As", "As", "As", "As", "As", "As", "Al", "Al", "Al", "Al", "Al", "Al", "Al", "Al", "As", "As", "As", "As", "Al", "As", "Al", "As", "Al", "As", "Al", "As", "Al", "As", "Al", "As", "Al", "As", "Al", "As", "Al", "As", "Al", "As", "Al", "As", "Al", "As", "Al", "As", "Al", "As", "Al", "As", "Al", "As", "Al", "As", "Al", "As", "Al", "As", "Al", "As", "Al", "As", "Al", "As", "Al", "As", "Al", "As", "Al", "As", "Al", "As", "Al", "As", "Al", "As", "As", "As", "As", "As", "Al", "Al", "Al", "Al", "Al", "Al", "Al", "Al", "As", "As", "As", "As", "As", "As", "Al", "As", "As", "Al", "Al", "Al", "Al", "Al", "As", "Al", "Al", "As", "As", "As", "As", "Os", "Os", "Os", "Os", "Os", "Os", "Os", "Os", "Os", "Os", "Os", "Os", "Os", "Os", "Os", "Os", "Os", "Os", "Os", "Os", "Os", "Os", "Os", "Os", "Os", "Os", "Os", "Os", "Os", "Os", "Os", "Os", "Os", "Os", "Os", "Os", "Os", "Os", "Os", "Os", "Os", "Os", "Os", "Os", "Os", "Os", "Os", "Os", "Os", "Os", "Os", "Os", "Os", "Os", "Os", "Os", "Os", "Os", "Os", "Os", "Os", "Os", "Os", "Os", "Os", "Os", "Os", "Os", "Os", "Os", "Os", "Os", "Os", "Os", "Os"], "cartesian_positions_angstrom": [[-6.016, -2.084, -18.546], [-6.016, -6.632, -18.533], [-3.341, -2.085, -18.524], [-8.69, -2.084, -18.522], [-8.687, -11.168, -18.521], [-11.372, -11.167, -18.521], [-4.68, -4.35, -18.518], [-7.351, -4.35, -18.517], [-7.352, -8.893, -18.51], [-4.679, -8.893, -18.509], [-3.328, -6.628, -18.496], [-8.704, -6.628, -18.497], [-10.03, -8.897, -18.486], [-2.002, -4.355, -18.489], [-6.016, -11.172, -18.48], [-10.03, -10.438, -16.386], [-3.33, -3.605, -16.379], [-6.015, -8.162, -16.376], [-8.699, -3.605, -16.379], [-7.324, -5.881, -16.383], [-4.707, -5.881, -16.385], [-7.363, -10.411, -16.362], [-4.668, -10.412, -16.361], [-4.658, -1.331, -16.362], [-7.372, -1.332, -16.361], [-2.002, -1.363, -16.338], [-3.361, -8.162, -16.319], [-8.669, -8.162, -16.321], [-6.015, -3.641, -16.318], [-10.029, -5.861, -16.294], [-6.015, -2.074, -14.479], [-10.028, -9.018, -14.393], [-6.017, -5.153, -14.34], [-1.999, -4.143, -14.263], [-3.547, -6.51, -14.286], [-8.487, -6.511, -14.284], [-6.017, -9.759, -14.263], [-0.614, -0.67, -14.27], [-3.389, -0.668, -14.271], [-6.014, -8.518, -12.086], [-6.013, -2.629, -12.048], [-2.0, -2.924, -12.004], [-8.04, -7.144, -11.975], [-3.986, -7.146, -11.976], [-10.027, -8.554, -11.923], [-8.127, -1.38, -11.962], [-3.899, -1.379, -11.961], [-6.016, -4.223, -10.145], [-6.016, -9.876, -10.036], [-10.03, -10.028, -10.008], [-2.003, -4.312, -10.02], [-4.031, -5.662, -10.026], [-8.002, -5.662, -10.026], [-8.084, 0.017, -9.966], [-3.948, 0.018, -9.966], [-6.018, -2.856, -8.046], [-10.032, -8.517, -8.026], [-2.005, -2.853, -8.011], [-6.018, -8.492, -7.998], [-8.023, -7.09, -8.04], [-4.013, -7.091, -8.04], [-8.031, -1.444, -8.021], [-4.005, -1.443, -8.022], [-8.028, -5.676, -6.021], [-10.034, -9.934, -6.021], [-4.014, -5.676, -6.021], [-6.021, -9.934, -6.021], [-4.014, 0.0, -6.021], [-6.021, -4.257, -6.021], [0.0, 0.0, -6.021], [-2.007, -4.257, -6.021], [-6.021, -2.838, -4.014], [-8.028, -7.095, -4.014], [-2.007, -2.838, -4.014], [-4.014, -7.095, -4.014], [-6.021, -8.514, -4.014], [-4.014, -1.419, -4.014], [-10.034, -8.514, -4.014], [-8.028, -1.419, -4.014], [-4.014, 0.0, -2.007], [-6.021, -4.257, -2.007], [0.0, 0.0, -2.007], [-2.007, -4.257, -2.007], [-4.014, -5.676, -2.007], [-6.021, -9.934, -2.007], [-8.028, -5.676, -2.007], [-10.034, -9.934, -2.007], [-6.021, -8.514, 0.0], [-4.014, -1.419, 0.0], [-10.034, -8.514, 0.0], [-8.028, -1.419, 0.0], [-2.007, -2.838, 0.0], [-4.014, -7.095, 0.0], [-6.021, -2.838, 0.0], [-8.028, -7.095, 0.0], [-4.014, -5.676, 2.007], [-6.021, -9.934, 2.007], [-8.028, -5.676, 2.007], [-10.034, -9.934, 2.007], [0.0, 0.0, 2.007], [-2.007, -4.257, 2.007], [-4.014, 0.0, 2.007], [-6.021, -4.257, 2.007], [-2.007, -2.838, 4.014], [-4.014, -7.095, 4.014], [-6.021, -2.838, 4.014], [-8.028, -7.095, 4.014], [-10.034, -8.514, 4.014], [-8.028, -1.419, 4.014], [-6.021, -8.514, 4.014], [-4.014, -1.419, 4.014], [0.0, 0.0, 6.021], [-2.007, -4.257, 6.021], [-4.014, 0.0, 6.021], [-6.021, -4.257, 6.021], [-8.028, -5.676, 6.021], [-10.034, -9.934, 6.021], [-4.014, -5.676, 6.021], [-6.021, -9.934, 6.021], [-8.024, -7.122, 8.02], [-4.021, -7.121, 8.021], [-8.028, -1.417, 8.038], [-4.017, -1.417, 8.039], [-6.023, -2.818, 7.999], [-6.023, -8.532, 8.012], [-2.009, -2.844, 8.028], [-10.037, -8.535, 8.046], [-7.973, -5.661, 9.964], [-4.077, -5.66, 9.966], [-8.01, 0.01, 10.024], [-4.04, 0.011, 10.025], [-2.011, -4.353, 10.013], [-6.025, -9.992, 10.018], [-6.025, -4.206, 10.035], [-10.039, -9.904, 10.144], [-7.92, -7.064, 11.958], [-4.124, -7.063, 11.96], [-2.009, -2.878, 11.928], [-8.046, -1.476, 11.974], [-3.999, -1.478, 11.974], [-6.022, -8.606, 12.002], [-10.037, -8.303, 12.042], [-6.024, -2.852, 12.084], [-4.638, -6.35, 14.268], [-7.412, -6.357, 14.268], [-6.029, -4.095, 14.262], [-0.461, -0.826, 14.281], [-3.561, -0.826, 14.282], [-6.026, -9.844, 14.254], [-10.044, -10.844, 14.343], [-2.017, -3.343, 14.398], [-10.04, -7.758, 14.479], [-2.012, -0.196, 16.311], [-10.04, -9.327, 16.314], [-8.679, -2.491, 16.317], [-3.373, -2.491, 16.319], [-6.026, -7.047, 16.341], [-3.371, -7.016, 16.36], [-8.682, -7.016, 16.361], [-4.678, -4.743, 16.363], [-7.374, -4.743, 16.363], [-6.026, -2.493, 16.378], [-4.698, -9.291, 16.379], [-7.354, -9.292, 16.38], [-7.336, -0.214, 16.39], [-4.716, -0.213, 16.39], [-2.012, -4.77, 16.386], [-6.026, -5.505, 18.481], [-6.026, -10.04, 18.49], [-2.012, -3.229, 18.482], [-0.686, -0.962, 18.502], [-3.34, -0.961, 18.503], [-4.689, -3.224, 18.507], [-7.363, -3.225, 18.508], [-11.376, -10.034, 18.517], [-8.704, -10.033, 18.518], [-3.355, -5.5, 18.519], [-4.686, -7.77, 18.522], [-8.698, -5.5, 18.52], [-7.366, -7.77, 18.523], [-6.026, -0.965, 18.539], [-10.041, -7.77, 18.548], [-10.042, -9.292, 20.73], [-4.693, -9.291, 20.734], [-7.371, -0.208, 20.724], [-7.363, -9.292, 20.733], [-2.014, -0.208, 20.73], [-8.706, -2.48, 20.719], [-4.685, -0.208, 20.725], [-3.35, -2.479, 20.719], [-2.014, -4.745, 20.727], [-6.028, -2.482, 20.731], [-4.693, -4.75, 20.728], [-3.354, -7.02, 20.731], [-7.363, -4.749, 20.728], [-6.028, -7.017, 20.729], [-8.702, -7.02, 20.731], [-10.042, -7.77, 22.928], [-4.691, -7.769, 22.925], [-11.379, -10.04, 22.922], [-7.366, -7.77, 22.924], [-6.029, -10.04, 22.923], [-0.677, -0.959, 22.919], [-8.704, -10.039, 22.924], [-3.352, -0.958, 22.921], [-2.014, -3.228, 22.917], [-6.028, -0.956, 22.921], [-4.689, -3.228, 22.915], [-3.352, -5.499, 22.92], [-7.368, -3.228, 22.919], [-6.028, -5.499, 22.922], [-8.704, -5.499, 22.919], [-10.041, -9.292, 25.125], [-4.691, -9.294, 25.112], [-7.37, -0.209, 25.112], [-7.369, -9.292, 25.125], [-2.013, -0.209, 25.113], [-8.705, -2.477, 25.114], [-4.691, -0.206, 25.113], [-3.352, -2.48, 25.112], [-2.012, -4.751, 25.11], [-6.031, -2.48, 25.111], [-4.691, -4.752, 25.113], [-3.349, -7.021, 25.119], [-7.371, -4.752, 25.11], [-6.034, -7.021, 25.12], [-8.705, -7.02, 25.114]]}, "structure_relaxed_in_r2scan": {"lattice_angstrom": [[-8.028, 0.0, 0.0], [-4.014, -11.353, 0.0], [1.322, -1.161, 45.853]], "species": ["Os", "Os", "Os", "Os", "Os", "Os", "Os", "Os", "Os", "Os", "Os", "Os", "Os", "Os", "Os", "Os", "Os", "Os", "Os", "Os", "Os", "Os", "Os", "Os", "Os", "Os", "Os", "Os", "Os", "Os", "As", "As", "As", "As", "Al", "Al", "As", "Al", "Al", "Al", "Al", "Al", "As", "As", "Al", "As", "As", "As", "As", "As", "As", "Al", "Al", "Al", "Al", "Al", "Al", "Al", "Al", "As", "As", "As", "As", "Al", "As", "Al", "As", "Al", "As", "Al", "As", "Al", "As", "Al", "As", "Al", "As", "Al", "As", "Al", "As", "Al", "As", "Al", "As", "Al", "As", "Al", "As", "Al", "As", "Al", "As", "Al", "As", "Al", "As", "Al", "As", "Al", "As", "Al", "As", "Al", "As", "Al", "As", "Al", "As", "Al", "As", "Al", "As", "Al", "As", "Al", "As", "Al", "As", "As", "As", "As", "As", "Al", "Al", "Al", "Al", "Al", "Al", "Al", "Al", "As", "As", "As", "As", "As", "As", "Al", "As", "As", "Al", "Al", "Al", "Al", "Al", "As", "Al", "Al", "As", "As", "As", "As", "Os", "Os", "Os", "Os", "Os", "Os", "Os", "Os", "Os", "Os", "Os", "Os", "Os", "Os", "Os", "Os", "Os", "Os", "Os", "Os", "Os", "Os", "Os", "Os", "Os", "Os", "Os", "Os", "Os", "Os", "Os", "Os", "Os", "Os", "Os", "Os", "Os", "Os", "Os", "Os", "Os", "Os", "Os", "Os", "Os", "Os", "Os", "Os", "Os", "Os", "Os", "Os", "Os", "Os", "Os", "Os", "Os", "Os", "Os", "Os", "Os", "Os", "Os", "Os", "Os", "Os", "Os", "Os", "Os", "Os", "Os", "Os", "Os", "Os", "Os"], "cartesian_positions_angstrom": [[-6.009, -2.052, -18.588], [-6.008, -6.61, -18.546], [-3.34, -2.064, -18.522], [-8.676, -2.065, -18.529], [-8.682, -11.142, -18.541], [-11.365, -11.142, -18.543], [-4.659, -4.326, -18.538], [-7.357, -4.326, -18.54], [-7.342, -8.858, -18.507], [-4.671, -8.857, -18.511], [-3.308, -6.596, -18.496], [-8.709, -6.602, -18.507], [-10.02, -8.868, -18.535], [-1.996, -4.332, -18.538], [-6.008, -11.142, -18.516], [-10.025, -10.402, -16.437], [-3.32, -3.582, -16.408], [-6.011, -8.137, -16.379], [-8.699, -3.585, -16.413], [-7.324, -5.854, -16.428], [-4.696, -5.85, -16.427], [-7.345, -10.391, -16.419], [-4.675, -10.39, -16.411], [-4.654, -1.301, -16.375], [-7.368, -1.299, -16.381], [-1.994, -1.322, -16.377], [-3.339, -8.142, -16.338], [-8.679, -8.142, -16.334], [-6.012, -3.615, -16.367], [-10.028, -5.822, -16.052], [-6.012, -2.051, -14.502], [-10.021, -9.092, -14.389], [-6.013, -5.123, -14.367], [-1.993, -3.975, -14.329], [-3.621, -6.632, -14.293], [-8.403, -6.628, -14.294], [-6.014, -9.749, -14.259], [-0.613, -0.64, -14.285], [-3.382, -0.64, -14.286], [-6.015, -8.527, -12.074], [-6.016, -2.658, -12.078], [-2.0, -2.913, -12.013], [-8.046, -7.159, -11.955], [-3.985, -7.157, -11.954], [-10.031, -8.567, -11.925], [-8.114, -1.397, -11.975], [-3.915, -1.4, -11.977], [-6.018, -4.218, -10.127], [-6.017, -9.898, -10.026], [-10.03, -10.039, -9.999], [-2.003, -4.307, -10.019], [-4.033, -5.658, -10.027], [-8.001, -5.66, -10.028], [-8.082, -0.006, -9.986], [-3.951, -0.008, -9.988], [-6.019, -2.852, -8.057], [-10.032, -8.521, -8.043], [-2.005, -2.853, -8.028], [-6.019, -8.497, -8.016], [-8.024, -7.09, -8.029], [-4.013, -7.09, -8.029], [-8.032, -1.44, -8.008], [-4.006, -1.44, -8.009], [-8.028, -5.676, -6.021], [-10.034, -9.934, -6.021], [-4.014, -5.676, -6.021], [-6.021, -9.934, -6.021], [-4.014, 0.0, -6.021], [-6.021, -4.257, -6.021], [0.0, 0.0, -6.021], [-2.007, -4.257, -6.021], [-6.021, -2.838, -4.014], [-8.028, -7.095, -4.014], [-2.007, -2.838, -4.014], [-4.014, -7.095, -4.014], [-6.021, -8.514, -4.014], [-4.014, -1.419, -4.014], [-10.034, -8.514, -4.014], [-8.028, -1.419, -4.014], [-4.014, 0.0, -2.007], [-6.021, -4.257, -2.007], [0.0, 0.0, -2.007], [-2.007, -4.257, -2.007], [-4.014, -5.676, -2.007], [-6.021, -9.934, -2.007], [-8.028, -5.676, -2.007], [-10.034, -9.934, -2.007], [-6.021, -8.514, 0.0], [-4.014, -1.419, 0.0], [-10.034, -8.514, 0.0], [-8.028, -1.419, 0.0], [-2.007, -2.838, 0.0], [-4.014, -7.095, 0.0], [-6.021, -2.838, 0.0], [-8.028, -7.095, 0.0], [-4.014, -5.676, 2.007], [-6.021, -9.934, 2.007], [-8.028, -5.676, 2.007], [-10.034, -9.934, 2.007], [0.0, 0.0, 2.007], [-2.007, -4.257, 2.007], [-4.014, 0.0, 2.007], [-6.021, -4.257, 2.007], [-2.007, -2.838, 4.014], [-4.014, -7.095, 4.014], [-6.021, -2.838, 4.014], [-8.028, -7.095, 4.014], [-10.034, -8.514, 4.014], [-8.028, -1.419, 4.014], [-6.021, -8.514, 4.014], [-4.014, -1.419, 4.014], [0.0, 0.0, 6.021], [-2.007, -4.257, 6.021], [-4.014, 0.0, 6.021], [-6.021, -4.257, 6.021], [-8.028, -5.676, 6.021], [-10.034, -9.934, 6.021], [-4.014, -5.676, 6.021], [-6.021, -9.934, 6.021], [-8.023, -7.12, 8.007], [-4.021, -7.12, 8.007], [-8.028, -1.414, 8.029], [-4.016, -1.414, 8.028], [-6.022, -2.821, 8.016], [-6.022, -8.532, 8.029], [-2.008, -2.846, 8.044], [-10.036, -8.53, 8.057], [-7.97, -5.686, 9.984], [-4.075, -5.686, 9.983], [-8.007, 0.014, 10.029], [-4.039, 0.015, 10.026], [-2.009, -4.368, 9.996], [-6.022, -9.986, 10.023], [-6.023, -4.227, 10.021], [-10.037, -9.896, 10.13], [-7.936, -7.073, 11.977], [-4.109, -7.073, 11.975], [-2.009, -2.9, 11.925], [-8.05, -1.496, 11.947], [-3.994, -1.494, 11.943], [-6.022, -8.592, 12.018], [-10.036, -8.327, 12.072], [-6.02, -2.864, 12.072], [-4.64, -6.333, 14.288], [-7.417, -6.328, 14.292], [-6.022, -4.085, 14.262], [-0.388, -0.985, 14.286], [-3.639, -0.975, 14.281], [-6.029, -9.639, 14.333], [-10.04, -10.826, 14.37], [-2.014, -3.437, 14.388], [-10.034, -7.756, 14.505], [-2.015, -0.168, 15.994], [-10.041, -9.316, 16.375], [-8.703, -2.49, 16.345], [-3.353, -2.481, 16.34], [-6.03, -7.018, 16.374], [-3.373, -7.006, 16.378], [-8.684, -7.005, 16.39], [-4.692, -4.736, 16.414], [-7.364, -4.735, 16.408], [-6.023, -2.484, 16.378], [-4.702, -9.284, 16.417], [-7.35, -9.288, 16.418], [-7.342, -0.201, 16.425], [-4.711, -0.201, 16.424], [-2.015, -4.747, 16.438], [-6.026, -5.491, 18.515], [-6.024, -10.033, 18.542], [-2.011, -3.214, 18.533], [-0.698, -0.944, 18.515], [-3.326, -0.945, 18.515], [-4.688, -3.201, 18.498], [-7.358, -3.205, 18.515], [-11.388, -10.028, 18.541], [-8.69, -10.029, 18.535], [-3.352, -5.493, 18.54], [-4.682, -7.766, 18.533], [-8.698, -5.49, 18.539], [-7.369, -7.767, 18.529], [-6.026, -0.957, 18.546], [-10.039, -7.755, 18.586], [-10.038, -9.274, 20.722], [-4.694, -9.268, 20.742], [-7.371, -0.196, 20.72], [-7.361, -9.271, 20.739], [-2.013, -0.189, 20.712], [-8.7, -2.457, 20.709], [-4.684, -0.192, 20.715], [-3.356, -2.459, 20.709], [-2.013, -4.729, 20.726], [-6.026, -2.464, 20.712], [-4.69, -4.727, 20.726], [-3.358, -6.996, 20.719], [-7.365, -4.727, 20.715], [-6.027, -6.999, 20.706], [-8.701, -7.001, 20.734], [-10.039, -7.754, 22.953], [-4.685, -7.755, 22.932], [-11.375, -10.023, 22.906], [-7.357, -7.754, 22.93], [-6.021, -10.024, 22.936], [-0.668, -0.942, 22.913], [-8.699, -10.022, 22.912], [-3.349, -0.941, 22.926], [-2.009, -3.209, 22.922], [-6.023, -0.942, 22.933], [-4.686, -3.211, 22.912], [-3.348, -5.481, 22.938], [-7.363, -3.21, 22.93], [-6.022, -5.483, 22.952], [-8.699, -5.482, 22.906], [-10.041, -9.27, 25.143], [-4.689, -9.273, 25.148], [-7.365, -0.185, 25.133], [-7.36, -9.271, 25.153], [-2.014, -0.191, 25.113], [-8.705, -2.459, 25.148], [-4.691, -0.185, 25.121], [-3.348, -2.456, 25.13], [-2.007, -4.727, 25.12], [-6.033, -2.456, 25.126], [-4.687, -4.734, 25.134], [-3.345, -7.005, 25.134], [-7.371, -4.729, 25.116], [-6.038, -7.003, 25.134], [-8.704, -7.003, 25.14]]}}], "notes_on_the_results": {"notes": ["the search could add or remove atoms at the chemical potentials given, as if from a reservoir, and the interface energy includes what that gained; had the two crystals been their only source, with pure elements left over, the same cells would give 2.10 J/m², or less if those elements reacted in turn"]}, "run_times": ["structure search with the learned potential PET-MAD, 4 runs (163 to 227 atoms): 750 to 1,052 s each on 16 vCPUs (AMD EPYC).", "r²SCAN relaxation in our DFT code, 3 runs (163 to 197 atoms): 407 to 656 s each on 16 vCPUs (AMD EPYC, Intel Xeon).", "r²SCAN single point in our DFT code (167 atoms): 653 s on 60 vCPUs (Intel Xeon).", "r²SCAN single point in our DFT code, 3 runs (163 to 227 atoms): 188 to 243 s each on 60 vCPUs (Intel Xeon).", "r²SCAN relaxation in our DFT code (227 atoms): 562 s on 60 vCPUs (Intel Xeon)."]}